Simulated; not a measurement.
{"formula": "Sr2Mg4Pt3", "space_group": "P-62m", "property": "electric field gradients and quadrupole couplings", "method": {"name": "r²SCAN", "program": "dft", "known_error": "These runs use's own PAW data, which differ from the ground state's."}, "notes": ["The gradients are for atoms at rest. Vzz is the tensor's principal value of largest size. A coupling is the size of eQVzz/h, for the isotope's tabulated quadrupole moment Q (Stone, IAEA, INDC(NDS)-0833, 2021). A site's number counts its element's sites in the structure's order.", "Spin–orbit coupling is left out, which can move the gradients at and beside Pt. In our tests it moved some heavy elements' by next to nothing, and Bi's in Bi₂Se₃ by over half."], "caution": "Some of these results are doubtful; see the notes after them.", "structure": {"cell": {"a": 14.67, "c": 4.344}, "sites": [["Sr", "2c", "1/3", "2/3", 0], ["Sr", "3f", 0.4495, 0, 0], ["Sr", "3g", 0.8172, 0, 0.5], ["Mg", "1a", 0, 0, 0], ["Mg", "3g", 0.2786, 0, 0.5], ["Mg", "6j", 0.1777, 0.3726, 0], ["Mg", "6k", 0.1253, 0.6541, 0.5], ["Pt", "3f", 0.1791, 0, 0], ["Pt", "3f", 0.6501, 0, 0], ["Pt", "6k", 0.1691, 0.4829, 0.5]], "relaxed_in": "r²SCAN", "starting_structure": "a guess, made by putting other elements into another crystal's structure, and relaxing or resizing it with learned potentials"}, "values": {"sites": {"Sr1": {"Vzz_1e21_V_per_m2": -2.53, "asymmetry": 0.0, "isotope": "87Sr", "quadrupole_coupling_size_MHz": 18.7, "highest_NQR_line_MHz": 3.12}, "Sr2": {"Vzz_1e21_V_per_m2": 1.5, "asymmetry": 0.33, "isotope": "87Sr", "quadrupole_coupling_size_MHz": 11.1, "highest_NQR_line_MHz": 1.83}, "Sr3": {"Vzz_1e21_V_per_m2": -2.24, "asymmetry": 0.78, "isotope": "87Sr", "quadrupole_coupling_size_MHz": 16.5, "highest_NQR_line_MHz": 2.61}, "Mg1": {"Vzz_1e21_V_per_m2": 2.88, "asymmetry": 0.0, "isotope": "25Mg", "quadrupole_coupling_size_MHz": 13.8, "highest_NQR_line_MHz": 4.15}, "Mg2": {"Vzz_1e21_V_per_m2": -0.64, "asymmetry": 0.16, "isotope": "25Mg", "quadrupole_coupling_size_MHz": 3.08, "highest_NQR_line_MHz": 0.92}, "Mg3": {"Vzz_1e21_V_per_m2": -0.45, "asymmetry": 0.58, "isotope": "25Mg", "quadrupole_coupling_size_MHz": 2.18, "highest_NQR_line_MHz": 0.617}, "Mg4": {"Vzz_1e21_V_per_m2": -0.49, "asymmetry": 0.8, "isotope": "25Mg", "quadrupole_coupling_size_MHz": 2.37, "highest_NQR_line_MHz": 0.648}, "Pt1": {"Vzz_1e21_V_per_m2": -7.68, "asymmetry": 0.18, "Vzz_axis": "at right angles to c (towards a neighbouring Mg)"}, "Pt2": {"Vzz_1e21_V_per_m2": 18.6, "asymmetry": 0.31, "Vzz_axis": "at right angles to c (towards a neighbouring Sr)"}, "Pt3": {"Vzz_1e21_V_per_m2": -12.3, "asymmetry": 0.09, "Vzz_axis": "at right angles to c"}}}, "ground_state": {"method": "r²SCAN", "program": "dft", "energy_above_hull_meV_per_atom": 5, "magnetic_order": "none"}, "notes_on_the_results": {"notes": ["At Pt1, a coarser mesh of k-points changes the gradient by 5%.", "At Pt2, a coarser mesh of k-points changes the gradient by 7%.", "At Pt3, a coarser mesh of k-points changes the gradient by 6%.", "By Löwdin's projections in the DFT code, Pt1's d orbitals hold 9.46 electrons, and dxy + dx²−y² − (dxz + dyz)/2 − dz² is +0.01, with z along the axis of Vzz; Pt2's d orbitals hold 9.43 electrons, and dxy + dx²−y² − (dxz + dyz)/2 − dz² is +0.01, with z along the axis of Vzz; Pt3's d orbitals hold 9.42 electrons, and dxy + dx²−y² − (dxz + dyz)/2 − dz² is −0.01, with z along the axis of Vzz. These counts move charge from anions to cations, so they compare only between sites with like neighbours, and to about 0.03 electron. A positive imbalance makes Vzz more positive, but uneven p orbitals, which aren't counted, often outweigh it.", "The gradient at Pt1, Pt2 and Pt3 is what is left of large parts that cancel.", "At Sr1, Sr2, Sr3, Mg1, Mg2, Mg3 and Mg4, a coarser mesh of k-points may change the gradient by up to a quarter, or by 0.04 × 10²¹ V/m² where it is small.", "We haven't compared a gradient at Pt1, Pt2 and Pt3 with measurement, so the known error doesn't cover it."]}, "run_times": {"this_property": ["r²SCAN single point with electric field gradients (36 atoms, 192 k-points): 3.4 min on 4 vCPUs (Intel Xeon).", "r²SCAN single point with electric field gradients on a coarser k-mesh as a check (36 atoms, 90 k-points): 3.1 min on 4 vCPUs (Intel Xeon).", "r²SCAN single point (36 atoms, 192 k-points): 2.2 min on 16 vCPUs (Intel Xeon).", "Together these used 61 vCPU-minutes."]}}